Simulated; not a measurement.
{"film": "amorphous Ga₂O₃", "guest": "Ti", "charge": "+2", "method": "Plane-wave PAW DFT in our DFT code, at Γ, in fixed periodic cells with one added atom of the guest. Many starts were proposed by a learned potential, and r²SCAN found every structure here, with a cutoff of 330 eV, coarse grids and a held total spin. Energies are single points at those structures, with a free spin and the program's search for lower electronic states, in r²SCAN, r²SCAN+rVV10 and PBEsol at 570 eV, and in HSE06 and DD-PBE0 at 510 eV. (The cutoffs are smooth, and the program's warnings quote their upper ends, 10% higher.) Another method may prefer another site, spin or path than r²SCAN's. DD-PBE0 is PBE0 with 1/ε∞ of exact exchange, here 0.29. A full shell with a wide gap was tested for a magnetic state only in r²SCAN. There is no spin–orbit coupling, and no thermal or zero-point term. A cell's highest filled and lowest empty Kohn–Sham levels are given where they lie at the guest, shifted for its images, which can put them outside the gap.", "cells": "The film is modelled by 6 periodic cells, with no surface, which were chosen from 8 for a low energy and a wide gap. First the learned potential PET-MAD-S 1.6 quenched them from the melt at a median rate of about 50 K/ps, with springs to keep hot anions from pairing. r²SCAN, in an earlier build of our DFT code, then aged each by keeping whichever of over 100 local disturbances lowered it, and r²SCAN+rVV10 relaxed it to zero stress. This record uses 2 of them.", "check_against_measurements": "This film and charge haven't been checked. In the method's main check, which it missed, singly charged ions' barriers in SiO₂ and As₂Se₃ were about a quarter too low. Six looser comparisons were from 56% too low to 31% too high, and four disputed or doubtful measurements were missed by factors of 2 to 9.", "known_errors": "Cells' barriers scatter by a median 21% of their mean. A missed chain leaves a barrier too high, and a missed site too low. Searched twice as hard from another seed, 11 barriers under 2.8 eV moved by a mean of 7% (37% at worst). Higher ones are usually too high: 11 moved by a mean of 12% (39% at worst), mostly downwards. The RPA, at r²SCAN's structures, differed from 113 full shells' barriers by a mean of 4%, and VASP's r²SCAN from 14 barriers by 1%. In cells four times as large, 9 barriers at charge +1 moved by a mean of 1.4%, and 3 other saddles weren't found again. Real films have rarer and deeper traps, and other defects, than a few small cells do.", "film_alone": {"atoms_in_a_cell": {"Ga": 42, "O": 63}, "density_g_per_cm3": 5.33, "r²SCAN_permittivity_at_Γ_as_a_median_of_three_cells": {"static": 11.27, "optical": 3.47}, "gap_at_Γ_eV": {"r²SCAN": 2.6, "r²SCAN+rVV10": 2.55, "PBEsol": 1.95, "HSE06": 3.78, "DD-PBE0": 4.93}}, "definitions": "A cell's barrier is the highest top on the lowest chain of hops found that takes the guest from its lowest site to a site at least 10 Å away, and counts from the lowest site. The search, in r²SCAN, pulled the guest from the low sites in many directions, ran elastic bands between some of them, converged the saddles that mattered, and relaxed to both sides of each. The other methods were run only at the first site and r²SCAN's one or two highest tops, so they can miss their own highest. It's that atom's own barrier, with no field and no other defect. The charge is the whole cell's, and the barrier has no correction for its images. The film's strain energy is that of its atoms as they stand, with the guest taken away, over the untouched film. Its lasting change compares the last site with the first, each emptied and relaxed. Two of the film's atoms count as bonded up to 0.33 Å over their covalent radii's sum, unless both are Si, Ge, B or P and they share two or more N, O or C neighbours. A bond is listed as broken or made only if their distance also changes by over 0.5 Å, and a metal's contacts with metals, Si or Ge aren't listed.", "methods_spread_percent_of_r²SCAN's": 8, "methods_agree_on_the_cells'_order": false, "rates": {"about": "log₁₀ of the rate a second of such a move, from each method's mean barrier, with an assumed prefactor of 10¹³ a second, no field, and the film and the charge unchanged. An error of 0.2 eV is 1.5 powers of ten at 400 °C.", "100 °C": {"r²SCAN": -42.4, "r²SCAN+rVV10": -42.5, "PBEsol": -38.9, "HSE06": -42.8, "DD-PBE0": -43.5, "r²SCAN's_slowest_and_fastest_cells": [-42.7, -42.2]}, "400 °C": {"r²SCAN": -17.7, "r²SCAN+rVV10": -17.8, "PBEsol": -15.7, "HSE06": -17.9, "DD-PBE0": -18.3, "r²SCAN's_slowest_and_fastest_cells": [-17.9, -17.6]}}, "by_cell": {"cell 1": {"search": "15 paths that a learned potential proposed, 652 pulls and 22 bands met 466 sites and 87 converged saddles, in 38,335 force calls, of which the last 5,111 gained little or nothing. It had gone on from a lower site that was found after it first ended.", "r²SCAN": {"lowest_site": {"film's_bonds_changed": {"broken": {"Ga–O": 17}, "made": {"Ga–O": 14}}, "neighbours_Å": "O 1.79, O 1.80, O 1.90, O 1.91, O 2.15, O 2.78", "guest's_Bader_charge_e": 2.32, "cell's_moment_μB": 0, "lowest_empty_level": {"over_the_film's_valence_edge_eV": 3.68, "share_on_the_guest": 0.69}, "film's_strain_energy_eV": 9.44, "atoms_within_3.6_Å_of_the_guest_xyz": "O -1.60 0.45 -0.68; O 0.19 -1.56 -0.88; O 1.11 1.13 -1.06; O 1.24 -0.18 1.44; O -1.24 0.21 1.75; O 0.23 2.48 1.25; Ga 0.45 1.06 2.73; Ga -2.82 0.72 0.75; Ga 1.98 -2.24 -1.24; Ga 1.41 3.00 -0.02; Ga 3.09 0.84 -1.26; Ga -1.34 -1.25 2.92; O -1.00 2.32 -2.42; Ga 0.86 2.10 -2.68; Ga 2.78 -1.08 1.86; Ga -2.54 1.42 -2.06"}, "highest_top": {"distance_from_the_lowest_site_Å": 1.7, "film's_bonds_changed_since_then": {"broken": {"Ga–O": 9}, "made": {"Ga–O": 6}}, "neighbours_Å": "O 1.82, O 1.84, O 1.87, O 1.88, O 2.47, O 2.65", "guest's_Bader_charge_e": 2.31, "cell's_moment_μB": 0, "lowest_empty_level": {"over_the_film's_valence_edge_eV": 3.12, "share_on_the_guest": 0.7}, "film's_strain_energy_eV": 12.39, "atoms_within_3.6_Å_of_the_guest_xyz": "O -0.42 1.39 -1.10; O -0.08 0.98 1.55; O -0.73 -1.62 0.59; O 1.26 -0.63 -1.24; O -2.45 0.02 -0.33; O 2.35 0.61 1.06; Ga 0.85 2.62 -0.86; Ga -0.13 -0.20 2.94; Ga -2.26 -1.93 -0.57; O -1.20 -2.06 -2.09; Ga 0.59 -1.84 -2.72; Ga 1.75 1.81 2.34; Ga -0.28 -3.02 1.76; Ga 3.05 -1.11 -1.44; O 0.69 -1.88 2.95"}, "hops": [{"neighbours_at_the_top_Å": "O 1.82, O 1.84, O 1.87, O 1.88, O 2.47, O 2.65", "next_site_eV": 0.07, "neighbours_there_Å": "O 1.83, O 1.85, O 1.88, O 1.98, O 2.05, O 2.48", "guest_moves_Å": 3.2, "film's_largest_move_Å": 3.2, "lesser_sites_passed": 7}, {"top_eV": 3.27, "neighbours_at_the_top_Å": "O 1.76, O 1.79, O 1.81, O 2.16", "next_site_eV": 1.42, "neighbours_there_Å": "O 1.79, O 1.84, O 1.98, O 2.09, O 2.17, O 2.38, O 2.76", "guest_moves_Å": 2.5, "film's_largest_move_Å": 1.3, "lesser_sites_passed": 1}, {"top_eV": 3.11, "neighbours_at_the_top_Å": "O 1.79, O 1.80, O 1.98, O 2.14, O 2.65, O 2.78", "next_site_eV": 0.4, "neighbours_there_Å": "O 1.86, O 1.87, O 1.89, O 2.00, O 2.09, O 2.35", "guest_moves_Å": 2.5, "film's_largest_move_Å": 1.9, "lesser_sites_passed": 1}, {"top_eV": 2.54, "neighbours_at_the_top_Å": "O 1.82, O 1.85, O 1.94, O 1.97, O 2.06, O 2.45", "next_site_eV": 2.06, "neighbours_there_Å": "O 1.84, O 1.90, O 1.90, O 1.99, O 1.99, O 2.45", "guest_moves_Å": 0.1, "film's_largest_move_Å": 2.5}, {"top_eV": 3.33, "neighbours_at_the_top_Å": "O 1.77, O 1.81, O 1.81, O 2.06, O 2.56, O 2.56", "next_site_eV": 1.26, "neighbours_there_Å": "O 1.85, O 1.92, O 1.94, O 1.95, O 1.98, O 2.22", "guest_moves_Å": 3.1, "film's_largest_move_Å": 1.3, "lesser_sites_passed": 2}, {"top_eV": 3.56, "neighbours_at_the_top_Å": "O 1.75, O 1.93, O 1.93, O 2.00, O 2.20, O 2.65, O 2.83", "next_site_eV": 3.43, "neighbours_there_Å": "O 1.73, O 1.84, O 1.93, O 2.00, O 2.20", "guest_moves_Å": 2.4, "film's_largest_move_Å": 2.3, "lesser_sites_passed": 4}], "film's_bonds_changed_at_the_end": {"broken": {"Ga–O": 26}, "made": {"Ga–O": 20}}, "lasting_change_in_the_film_eV": -0.16}}, "cell 2": {"search": "16 paths that a learned potential proposed, 790 pulls and 27 bands met 569 sites and 107 converged saddles, in 46,837 force calls, of which the last 358 gained little or nothing. It had gone on from a lower site that was found after it first ended.", "r²SCAN": {"first_site": {"film's_bonds_changed": {"broken": {"Ga–O": 35}, "made": {"Ga–O": 32}}, "neighbours_Å": "O 1.76, O 1.81, O 1.96, O 2.01, O 2.15", "guest's_Bader_charge_e": 2.29, "cell's_moment_μB": 0, "lowest_empty_level": {"over_the_film's_valence_edge_eV": 3.55, "share_on_the_guest": 0.63}, "film's_strain_energy_eV": 9.28, "atoms_within_3.6_Å_of_the_guest_xyz": "O 0.18 -1.57 -0.77; O 1.60 0.51 0.67; O -1.04 -0.43 1.61; O 0.13 1.49 -1.34; O -2.01 0.33 -0.70; O -0.44 2.31 1.76; Ga -1.91 1.16 1.92; Ga -1.51 1.32 -2.19; Ga 2.54 -0.44 1.90; O 1.31 -1.63 2.63; Ga 1.64 2.49 -1.66; Ga -3.37 -0.89 -0.56; Ga -0.74 -1.72 3.03; Ga 1.60 -2.94 1.28; Ga 1.22 -2.82 -1.86"}, "highest_top": {"distance_from_the_lowest_site_Å": 6.6, "film's_bonds_changed_since_then": {"broken": {"Ga–O": 19}, "made": {"Ga–O": 24}}, "neighbours_Å": "O 1.67, O 1.85, O 1.88, O 1.92", "guest's_Bader_charge_e": 2.21, "cell's_moment_μB": 0, "lowest_empty_level": {"over_the_film's_valence_edge_eV": 3.04, "share_on_the_guest": 0.71}, "film's_strain_energy_eV": 10.22, "atoms_within_3.6_Å_of_the_guest_xyz": "O -1.60 -0.45 -0.15; O 0.92 1.01 -1.26; O 0.27 0.84 1.66; O 0.90 -1.66 -0.33; Ga 2.70 0.51 -0.61; Ga -0.58 -2.74 -0.72; Ga 1.48 -0.24 2.65; O 2.92 -0.50 0.89; O -1.35 -1.37 2.74; Ga -2.72 -1.40 1.39; O -1.55 -2.12 -2.12; O 1.21 -2.25 2.26; Ga 2.48 -2.35 0.68; O -1.57 -3.06 0.77; Ga 1.09 3.05 -1.40"}, "hops": [{"top_eV": 2.82, "neighbours_at_the_top_Å": "O 1.64, O 2.11, O 2.12, O 2.13, O 2.18, O 2.47", "next_site_eV": 0.99, "neighbours_there_Å": "O 1.73, O 1.92, O 1.94, O 1.99, O 2.17", "guest_moves_Å": 0.1, "film's_largest_move_Å": 1.0, "lesser_sites_passed": 3}, {"top_eV": 2.7, "neighbours_at_the_top_Å": "O 1.71, O 1.72, O 1.93, O 2.45, O 2.85", "next_site_eV": 0.99, "neighbours_there_Å": "O 1.79, O 1.81, O 1.81, O 1.99, O 2.28", "guest_moves_Å": 5.0, "film's_largest_move_Å": 2.8, "lesser_sites_passed": 6}, {"top_eV": 3.71, "top_is": "the highest point of a pull or a band, as no saddle converged", "neighbours_at_the_top_Å": "O 1.70, O 1.82, O 1.84, O 1.98, O 2.53, O 2.62", "next_site_eV": 1.74, "neighbours_there_Å": "O 1.62, O 1.88, O 2.01, O 2.16, O 2.81", "guest_moves_Å": 2.7, "film's_largest_move_Å": 2.5, "lesser_sites_passed": 1}, {"top_eV": 4.0, "neighbours_at_the_top_Å": "O 1.71, O 1.80, O 1.92, O 1.98", "next_site_eV": 0.41, "neighbours_there_Å": "O 1.76, O 1.88, O 1.93, O 2.04, O 2.04", "guest_moves_Å": 2.6, "film's_largest_move_Å": 4.1, "lesser_sites_passed": 9}, {"neighbours_at_the_top_Å": "O 1.67, O 1.85, O 1.88, O 1.92", "next_site_eV": 1.26, "neighbours_there_Å": "O 1.81, O 1.84, O 1.97, O 1.98, O 2.23, O 2.34", "guest_moves_Å": 3.5, "film's_largest_move_Å": 3.5, "lesser_sites_passed": 11}, {"top_eV": 3.64, "neighbours_at_the_top_Å": "O 1.72, O 1.84, O 1.90, O 1.95", "next_site_eV": 3.11, "neighbours_there_Å": "O 1.72, O 1.79, O 1.92, O 1.95", "guest_moves_Å": 2.0, "film's_largest_move_Å": 2.4, "lesser_sites_passed": 1}], "film's_bonds_changed_at_the_end": {"broken": {"Ga–O": 29}, "made": {"Ga–O": 33}}, "lasting_change_in_the_film_eV": 2.39}}}, "doubts": ["Some of these results are doubtful; see the notes after them."], "notes_on_the_results": {"doubts": ["At the lowest site in cell 1, in r²SCAN, r²SCAN+rVV10, PBEsol, HSE06 and DD-PBE0, an electron lies in the film, away from the guest.", "At the lowest site in cell 1, the program questions the state or energy in HSE06 and DD-PBE0 (gap_may_close).", "At the highest top in cell 1, in r²SCAN, r²SCAN+rVV10, PBEsol, HSE06 and DD-PBE0, an electron lies in the film, away from the guest.", "At the highest top in cell 1, the program questions the state or energy in HSE06 and DD-PBE0 (gap_may_close).", "At the lowest site in cell 2, in r²SCAN, r²SCAN+rVV10, PBEsol, HSE06 and DD-PBE0, an electron lies in the film, away from the guest.", "At the lowest site in cell 2, the program questions the state or energy in HSE06 and DD-PBE0 (gap_may_close).", "At the highest top in cell 2, in r²SCAN, r²SCAN+rVV10, PBEsol, HSE06 and DD-PBE0, an electron lies in the film, away from the guest.", "At the highest top in cell 2, the program questions the state or energy in HSE06 and DD-PBE0 (gap_may_close).", "In cell 2 the guest leaves the film damaged, so a lower way probably exists, which may be a collective one.", "The search in cell 2 was still finding lower chains or sites near its end."]}, "run_times": ["further relaxations at one charge, in r²SCAN at the searches' cutoff, in our DFT code, 2 runs (106 atoms): 83 to 96 s each on one H100.", "a stretch of the search for hops, in r²SCAN at the searches' cutoff, in our DFT code, 10 runs (106 atoms): 338 to 1,759 s each on one H100.", "searches for saddles and their ends with a learned potential, and not DFT, 8 runs (106 atoms): 421 to 832 s each on one shared H100.", "saddles from proposed paths, in r²SCAN at the searches' cutoff, in our DFT code, 4 runs (106 atoms): 229 to 329 s each on one H100.", "relaxations of the film with the guest taken out, in r²SCAN at the searches' cutoff, in our DFT code, 4 runs (105 atoms): 332 to 597 s each on 4 vCPUs (AMD EPYC 9755).", "single points in r²SCAN, with the search for lower states, in our DFT code, 10 runs (105 to 106 atoms): 85 to 1,029 s each on 8 vCPUs (AMD EPYC 9755).", "bands that could complete a lower chain, in r²SCAN at the searches' cutoff, in our DFT code (106 atoms): 38 s on one H100.", "single points in r²SCAN, then r²SCAN+rVV10, then PBEsol, with the search for lower states, in our DFT code, 5 runs (106 atoms): 151 to 351 s each on 8 vCPUs (AMD EPYC 9755).", "single points in HSE06, then DD-PBE0, with the search for lower states, in our DFT code, 5 runs (106 atoms): 27 to 44 s each on one H100."]}